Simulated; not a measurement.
{"formula": "FeNiP4", "space_group": "P2/m", "property": "Bader charges", "method": {"name": "r²SCAN, with Bader's analysis of the density", "program": "our DFT code", "known_error": "In our tests on over 100 crystals, our DFT code's and VASP's mean charges of an element differed by 0.01 e in the median, and by about 0.3 e at most, in perchlorates, where our DFT code's match a calculation with all the electrons."}, "notes": ["A Bader charge is not an oxidation state: in a salt it's usually smaller, and in an alloy it also counts how the atoms share the space.", "Our own script averages the atoms' charges, and gives any maximum of the density on a bond between two like atoms of a non-metal or metalloid to those atoms.", "Electrons between the atoms, as in an electride, count as an atom's unless the density has a maximum there.", "The remaining notes are on the crystal's structure and ground state.", "r²SCAN puts the magnetic metals Cr, Fe and Co too low in energy beside many of their compounds, so one that has been made can seem unstable, most of all where that element is among its competing phases.", "r²SCAN can give a metal moments that are too large, or that the real one lacks, and can choose the wrong order."], "caution": "The crystal's structure or ground state is in some doubt; see the notes after the results.", "values": {"mean_charges_e": {"Fe": 0.38, "Ni": 0.2, "P": -0.14}, "mean_basin_volumes_Å3": {"Fe": 9.6, "Ni": 10.2, "P": 14.9}}, "structure": {"cell": {"a": 4.757, "b": 3.006, "c": 5.565, "beta": 90.17}, "sites": [["Fe", "1a", 0, 0, 0], ["Ni", "1h", 0.5, 0.5, 0.5], ["P", "2m", 0.175, 0, 0.3687], ["P", "2n", 0.3187, 0.5, 0.876]], "relaxed_in": "r²SCAN", "starting_structure": "a calculated one from the Open Quantum Materials Database"}, "ground_state": {"method": "r²SCAN", "program": "our DFT code", "energy_above_hull_meV_per_atom": 15, "magnetic_order": "antiferromagnetic", "kind_of_order_is_decided_in_this_method": false}, "notes_on_the_results": {"notes": ["The remaining notes are on the crystal's structure and ground state.", "The magnetic order is undecided, since the lowest states are too close to rank with confidence."]}, "run_times": {"this_property": ["Our DFT code, r²SCAN single point with Bader charges (12 atoms, 576 k-points, spin-polarised): 33 s on 16 vCPUs (AMD EPYC)."]}}